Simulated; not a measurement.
{"formula": "Nb12IrGa3", "space_group": "Pmmm", "property": "optical response and colour of a metal", "method": {"name": "r²SCAN", "program": "dft", "known_error": "In our tests on 21 metals, its reflectance near 633 nm missed the measured one by 4 percentage points in the median, but by 19 to 28 in copper, TiN and AuAl₂, and in an earlier test by 38 in VN."}, "notes": ["The spectrum is that of independent particles, without local fields or spin–orbit coupling. The free electrons' damping isn't calculated, but taken as 0.1 eV. The transitions between bands are smeared by 0.1 eV, and their lifetimes, which would smooth peaks and dips, are left out.", "A reflectance is a flat surface's at normal incidence, and the colour is that of its mirror reflection in daylight. They and ε are means over polarisations. The film is free-standing and has that mean ε, and the sunlight is AM1.5G. The sphere is far smaller than the wavelength, and a value for a range is a mean over photon energy.", "The lowest plasmon is taken as the first energy at which ε₁ rises through zero with an ε₂ under 2, or under 5 if that zero is sharp. The strongest peak of energy loss can lie far higher. Over 8 eV ε₁ often grazes zero, so the plasmon can be many eV wide, and another zero could have counted. Its energy hasn't been tested against measurement."], "values": {"unscreened_plasma_energy_of_free_electrons_eV": 2.97, "least_unscreened_plasma_energy_over_polarisations_eV": 2.6, "polarisation_of_plasmon_and_onset": "along b", "lowest_plasmon_eV": 20.05, "interband_onset_eV": null, "reflectance_percent": {"450 nm": 58, "550 nm": 63, "633 nm": 65, "650 nm": 64}, "permittivity_at_633_nm": {"ε1": -5.9, "ε2": 33}, "interband_ε2": {"0.5 eV": 148, "0.75 eV": 68, "1 eV": 51, "1.25 eV": 48, "1.5 eV": 38, "2 eV": 32, "3 eV": 19, "5 eV": 11}, "plasmonic_quality_−ε1/ε2_at_633_nm": 0.18, "colour_CIELAB": {"L*": 83, "a*": 0, "b*": 4, "C*": 4}, "sunlight_absorbed_by_an_opaque_piece_percent": 34, "daylight_through_a_10_nm_film_percent": 15, "width_of_hyperbolic_range_eV": 0.0, "absorption_of_a_small_sphere_in_water_um2_per_um3": {"400 to 700 nm": 11, "700 to 1350 nm": 3.5}, "mean_interband_ε2_from_800_to_2500_nm": 62}, "structure": {"cell": {"a": 5.154, "b": 5.143, "c": 10.349}, "sites": [["Nb", "2m", 0, 0.254, 0], ["Nb", "2n", 0, 0.2475, 0.5], ["Nb", "2s", 0.5, 0, 0.1189], ["Nb", "2s", 0.5, 0, 0.3705], ["Nb", "4x", 0.2537, 0.5, 0.248], ["Ir", "1f", 0.5, 0.5, 0], ["Ga", "1h", 0.5, 0.5, 0.5], ["Ga", "2q", 0, 0, 0.2522]], "relaxed_in": "r²SCAN", "starting_structure": "a calculated one from the Alexandria database"}, "ground_state": {"method": "r²SCAN", "program": "dft", "energy_above_hull_meV_per_atom": 17, "magnetic_order": "none"}, "notes_on_the_results": {"notes": ["The free electrons' plasma energy is 2.97 eV (2.9 along a, 3.4 along b and 2.6 along c). The plasmon is given for light polarised along b, where the crystal conducts best. With the transitions between bands, the lowest plasmon lies at 20.05 eV, where that polarisation's ε₁ rises through zero and ε₂, with the free electrons' part, is 0.60.", "For light polarised along b, the ε₂ of the transitions between bands is already over 1 at 0.3 eV, the lowest energy that is looked at, so no onset is given. A clear window, in which it stays under 1 just above the plasmon, is looked for only where the plasmon lies under 5 eV.", "At 633 nm, depending on the polarisation, it reflects 64% along a, 66% along b and 64% along c, a contrast of 2 points.", "The absorption of a small sphere of it in water has no strong, clear peak between 0.5 and 5 eV, but rises to 48 μm² per μm³ by 5 eV. The sphere's plasmon needs ε₁ near −3.5 and a small ε₂."]}, "run_times": {"this_property": ["r²SCAN single point with independent-particle optics (16 atoms, 216 k-points, 254 bands, k·p interpolation between the k-points): 2.7 min on 4 vCPUs (AMD EPYC)."]}}